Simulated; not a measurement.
{"formula": "TiTa2Ge6", "space_group": "C222", "property": "relaxed structure and formation energy", "method": {"name": "r²SCAN", "program": "dft", "known_error": "On alloys and other crystals with few anions or none in our tests, it missed measured formation enthalpies by 0.05 eV per atom and volumes by 1.5% on average. Its competing phases and elements may have used any of our builds. Put on one zero, their energies agreed within 0.13 meV per atom in nine of ten, but about one magnetic run in fifty ended in another state."}, "notes": ["A learned potential took the relaxation's first steps, and DFT finished it. No distortion of lower symmetry was looked for, except any that an order of spins or orbitals brings, so the crystal may be unstable against one.", "The values with spin–orbit coupling rest on a further run, with no atom moved. All the others leave it out.", "The hull is built from a list of measured and predicted phases of these elements, in the same method. Most of those were relaxed by a learned potential and then loosely by DFT, which in a few left the potential's cell as it was.", "In our tests the cohesive energies of 22 transition metals missed by 0.4 eV per atom on average, and a compound carries its elements' errors in proportion.", "The states at the Fermi level are averaged over about 0.1 eV.", "A label such as Ge1 counts that element's sites, in the structure's order.", "The formation energy is relative to ω-Ti (lower in r²SCAN than its usual form), bcc Ta and diamond Ge.", "Our list of phases has no other structure of this formula, so none was compared."], "values": {"formation_energy_eV_per_atom": -0.277, "energy_above_hull_meV_per_atom": 26, "cohesive_energy_eV_per_atom": 5.15, "band_gap_eV": 0.0, "states_at_fermi_level_per_eV_per_atom": 0.22, "unenhanced_sommerfeld_coefficient_mJ_per_K2_per_mol_of_atoms": 0.53, "density_g_per_cm3": 9.81, "volume_Å3_per_atom": 15.9, "magnetic_order": "none", "formation_energy_with_spin_orbit_eV_per_atom": -0.276, "band_gap_with_spin_orbit_eV": 0.0, "states_at_fermi_level_with_spin_orbit_per_eV_per_atom": 0.23, "dimensions_of_bonding": 3, "is_polar": false, "nearest_neighbours_Å": {"Ge–Ge": 2.64, "Ti–Ge": 2.65, "Ta–Ge": 2.68}, "neighbours": {"Ti": "10 Ge (4 at 2.65, 4 at 2.83 and 2 at 2.91 Å) and 4 Ta at 3.35 Å", "Ta": "10 Ge at 2.68 to 2.86 Å, 2 Ta at 3.33 Å and 2 Ti at 3.35 Å", "Ge1": "5 Ge (2 at 2.64, 1 at 2.76 and 2 at 2.91 Å), 2 Ta at 2.69 Å and 3 Ti (2 at 2.83 and 1 at 2.91 Å)", "Ge2": "5 Ge at 2.64 to 2.89 Å, 1 Ti at 2.65 Å and 4 Ta (1 at 2.68, 1 at 2.84 and 2 at 2.86 Å)"}, "lowest_mixture_of_other_formulas": [{"formula": "Ge", "share_of_atoms": 0.439}, {"formula": "Ta5Ge3", "space_group": "I4/mcm", "share_of_atoms": 0.311, "formation_energy_eV_per_atom": -0.418, "structure_is_from": "our own calculations"}, {"formula": "Ti4TaGe4", "space_group": "P4_12_12", "share_of_atoms": 0.25, "formation_energy_eV_per_atom": -0.692, "structure_is_by_analogy": true}], "energy_above_that_mixture_meV_per_atom": 26}, "structure": {"cell": {"a": 4.937, "b": 8.581, "c": 6.757}, "sites": [["Ti", "2a", 0, 0, 0], ["Ta", "4k", 0.25, 0.25, 0.6658], ["Ge", "4g", 0, 0.3394, 0], ["Ge", "8l", 0.2507, 0.0814, 0.3316]], "relaxed_in": "r²SCAN", "before_relaxation": {"source": "a calculated one from the Alexandria database", "space_group": "C222", "cell": {"a": 4.969, "b": 8.627, "c": 6.824}, "sites": [["Ti", "2a", 0, 0, 0], ["Ta", "4k", 0.25, 0.25, 0.6658], ["Ge", "4g", 0, 0.3379, 0], ["Ge", "8l", 0.2495, 0.0817, 0.3311]]}}, "notes_on_the_results": {"notes": ["The relaxed crystal is itself among the listed phases, one from Alexandria.", "No lower state came from starting with parallel or opposed spins."]}, "run_times": {"relaxation_and_ground_state": ["The learned potential PET-MAD, first guess at the structure, which DFT may not use (9 atoms): 13 s on 4 vCPUs (AMD EPYC).", "r²SCAN single point, 8 runs (9 atoms): from 11 s (240 k-points, light settings) to 26 s (600 k-points) on 4 vCPUs (AMD EPYC), summing to 2.3 min.", "r²SCAN single point, 4 runs (18 atoms, spin-polarised, light settings): from 19 s (120 k-points) to 29 s (150 k-points) on 16 vCPUs (AMD EPYC), summing to 86 s.", "r²SCAN relaxation, 2 runs (9 atoms): 12 s (320 k-points, 5 steps) and 13 s (600 k-points, 4 steps) on 16 vCPUs (AMD EPYC).", "r²SCAN single point with band energies (9 atoms, 320 k-points, bands at 270 k-points): 17 s on 16 vCPUs (AMD EPYC).", "r²SCAN single point with density of states (9 atoms, 180 k-points, 1,440-point k-mesh for the density of states): 11 s on 16 vCPUs (AMD EPYC).", "r²SCAN+SOC single point with density of states (9 atoms, 180 k-points, 1,440-point k-mesh for the density of states): 45 s on 16 vCPUs (AMD EPYC).", "Together these used 59 vCPU-minutes."]}}